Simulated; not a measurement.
{"formula": "BaSe", "space_group": "Fm-3m", "property": "the elastic constants, and the bulk, shear and Young's moduli", "method": {"name": "small strains, starting from the crystal as relaxed in BEEF-vdW", "program": "VASP 6.6.1", "run_in": "BEEF-vdW", "as_run": ["VASP strained the relaxed crystal, in BEEF-vdW."], "in_general": "The cell is strained slightly along each independent direction, its atoms are relaxed, and the elastic constants are read from the stresses, in the ground state's own method and magnetic order. The moduli are Hill's means for a dense polycrystal at 0 K. They say how a perfect crystal gives at first, and nothing of when it yields or breaks. Our DFT code, VASP or ABINIT gives the forces and stresses, and our own scripts fit the constants to them. Outside our DFT code they also relax the atoms, and they correct VASP's stress for its cutoff."}, "notes": ["VASP strained the relaxed crystal, in BEEF-vdW."], "structure": {"cell": {"a": 6.702}, "sites": [["Ba", "4a", 0, 0, 0], ["Se", "4b", 0.5, 0.5, 0.5]], "relaxed_in": "BEEF-vdW", "starting_structure": "a measured one from the Crystallography Open Database"}, "values": {"bulk_modulus_in_GPa": 34, "shear_modulus_in_GPa": 21, "Young's_modulus_in_GPa": 52}, "notes_on_the_results": {"notes": ["Elastic constants in GPa (atoms relaxed under strains of about 1%): C₁₁ = 77.2, C₁₂ = 12.6, C₄₄ = 15.5.", "A polycrystal, by Hill's mean: bulk modulus 34.2 GPa, shear modulus 20.9 GPa, Young's modulus 52.0 GPa, Poisson's ratio 0.25."]}, "run_times": {"this_calculation": ["The learned potential PET-OMat, finite-difference Hessian to precondition DFT's relaxation, 2 runs (2 atoms): 1 s each on 4 vCPUs (AMD EPYC).", "VASP, BEEF-vdW relaxation in a fixed cell for the elastic constants, 2 runs (2 atoms, 6×6×6 k-mesh, 1 step): 29 to 39 s each on 16 vCPUs (AMD EPYC).", "Together these used 18 vCPU-minutes."]}}